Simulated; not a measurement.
{"formula": "Fr2KYbCl6", "space_group": "Fm-3m", "property": "band gap", "method": {"name": "HSE06, without phonons or spin–orbit coupling", "program": "dft", "known_error": "We have no test on such magnets, and in our tests on 44 magnetic insulators of 3d metals HSE06 missed the measured gap by 0.7 eV on average."}, "notes": ["The least direct gap is taken within one spin.", "Spin–orbit coupling, which is left out, splits a partly filled f shell, and may change this gap markedly.", "The remaining notes are on the crystal's structure and ground state.", "Nearly all the compounds of Fr from which the hull is built are copies of like elements' compounds, so a missing competing phase is likelier than usual.", "r²SCAN binds trivalent Yb too weakly, by about 0.6 eV for each Yb atom beyond its usual error, and divalent YbCl₂ by 0.4, in our tests against measurement. It also puts Yb's filled 4f levels too high, which narrows the gap of a compound of divalent Yb or closes it.", "r²SCAN+rVV10 can choose the wrong magnetic order, or give one to a crystal that really has none."], "caution": "The crystal's structure or ground state is in some doubt; see the notes after the results.", "values": {"band_gap_eV": 3.87, "gap_type": "indirect", "valence_top_at": "Γ", "conduction_bottom_at": "L", "least_direct_gap_eV": 3.9, "least_direct_gap_at": "X", "band_gap_with_spin_orbit_eV": null}, "structure": {"cell": {"a": 11.031}, "sites": [["Fr", "8c", 0.25, 0.25, 0.25], ["K", "4a", 0, 0, 0], ["Yb", "4b", 0.5, 0.5, 0.5], ["Cl", "24e", 0.2663, 0, 0]], "relaxed_in": "r²SCAN+rVV10", "starting_structure": "a guess, made by putting other elements into another crystal's structure, with its cell estimated from like compounds, by learned potentials and a fit to DFT's volumes"}, "ground_state": {"method": "r²SCAN+rVV10", "program": "dft", "energy_above_hull_meV_per_atom": 0, "band_gap_eV": 0.77, "band_gap_with_spin_orbit_eV": 0.64, "magnetic_order": "ferromagnetic", "kind_of_order_is_decided_in_this_method": false}, "notes_on_the_results": {"notes": ["Both edges belong to the minority spin.", "HSE06 with spin–orbit coupling isn't set up here for magnets. The change that the coupling makes in r²SCAN+rVV10 would leave a gap of 3.74 eV, but what it does to this partly filled shell there needn't hold in HSE06.", "The remaining notes are on the crystal's structure and ground state.", "The magnetic order is undecided, since the lowest states are too close to rank with confidence. The spins lie 7.8 Å or more apart and hardly couple, so they would be paramagnetic at all but the lowest temperatures.", "A distortion to a lower symmetry strains the crystal by up to 0.4% and shifts atoms by up to 0.01 Å, which is averaged out in the structure that is given."]}, "run_times": {"this_property": ["HSE06 single point with band energies (10 atoms, 3×3×3 k-mesh, bands at 3 k-points, spin-polarised): 3.4 min on 32 vCPUs (Intel Xeon)."]}}